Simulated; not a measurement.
{"formula": "Li2AgRhF8", "space_group": "Cmmm", "property": "magnetic ground state among collinear orders", "method": {"name": "r²SCAN", "program": "dft", "known_error": "On insulators without a U in our tests, it told rightly whether a magnet has a net moment or is an antiferromagnet in 124 of 135, missed measured ordered moments by 0.4 μB on average, and gave an order to 9 of 22 that really have none. Its competing phases and elements may have used any of our builds. Put on one zero, their energies agreed within 0.13 meV per atom in nine of ten, but about one magnetic run in fifty ended in another state."}, "notes": ["The moments are spins alone, and a site's is that within a sphere whose radius is about 0.4 of its atom's shortest bond. That holds only a third to three quarters of a 4d or 5d ion's spin.", "A label such as F1 counts that element's sites, in the structure's order."], "caution": "Some of these results are doubtful; see the notes after them.", "values": {"magnetic_order": "antiferromagnetic", "kind_of_order_is_decided_in_this_method": true, "net_moment_μB_per_formula_unit": 0.0, "site_moments_μB": {"Ag": [0.51, -0.51], "Rh": [0.58, -0.58], "F1": [0.11, -0.11], "F2": [0.09, -0.09], "F3": [0.05, -0.05]}, "list_of_orders": [{"order": "the ground state's order (spins opposed in none of the Ag–Rh pairs at 3.35 Å and half of the Ag–Ag pairs at 4.61 Å)", "energy_meV_per_magnetic_atom": -14.2}, {"order": "spins opposed in half of the Ag–Rh pairs at 3.35 Å and half of the Ag–Ag pairs at 4.61 Å", "energy_meV_per_magnetic_atom": -10.2}, {"order": "spins opposed in none of the Ag–Rh pairs at 3.35 Å and all of the Ag–Ag pairs at 4.61 Å", "energy_meV_per_magnetic_atom": -8.3}, {"order": "spins opposed in all of the Ag–Rh pairs at 3.35 Å and half of the Ag–Ag pairs at 4.61 Å", "energy_meV_per_magnetic_atom": -6.1}, {"order": "Ag opposed to Rh (spins opposed in all of the Ag–Rh pairs at 3.35 Å and none of the Ag–Ag pairs at 4.61 Å)", "energy_meV_per_magnetic_atom": 0}]}, "structure": {"cell": {"a": 6.508, "b": 6.517, "c": 6.712}, "sites": [["Li", "4k", 0, 0, 0.2318], ["Ag", "2b", 0.5, 0, 0], ["Rh", "2c", 0.5, 0, 0.5], ["F", "4g", 0.1878, 0, 0], ["F", "4h", 0.2096, 0, 0.5], ["F", "8n", 0, 0.2999, 0.2886]], "relaxed_in": "r²SCAN", "starting_structure": "a calculated one from the Alexandria database"}, "ground_state": {"method": "r²SCAN", "program": "dft", "energy_above_hull_meV_per_atom": 31}, "notes_on_the_results": {"notes": ["By their coarse meshes of k-points, the list's energies can be several meV off.", "Spins are parallel out to 3.36 Å, and opposed in half of the Ag–Ag pairs at 4.60 Å and in half of the Rh–Rh pairs at 4.60 Å. The spins form alternating (110) layers, 4.6 Å apart.", "This is the lowest state found from ten collinear starts. The list's distances and energies, per Ag or Rh atom, are from rougher runs with fewer k-points, on the structure relaxed from parallel spins. With the two compared states relaxed and with the full k-points, this state lies 15.1 meV per Ag or Rh atom below the state that parallel spins led to. Some spins of a parallel start turned over by themselves, so there is no relaxed parallel state to compare with. The list leaves out further states, from −2.8 up. In the list, the state at 0 is a metal.", "In its magnetic order, a distortion shifts atoms by up to 0.01 Å, which is averaged out in the structure that is given.", "Without a U, the gap in r²SCAN of a compound with moments on an open d shell can be several times too narrow.", "The ground state leaves out spin–orbit coupling, which is strong on Rh, and can change or remove the moments, and with them the order and any gap."]}}